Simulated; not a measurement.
{"formula": "Cs4U3PuS8", "space_group": "R-3m", "property": "Bader charges", "method": {"name": "r²SCAN+rVV10, with Bader's analysis of the density", "program": "our DFT code", "known_error": "In our tests on over 100 crystals, our DFT code's and VASP's mean charges of an element differed by 0.01 e in the median, and by about 0.3 e at most, in perchlorates, where our DFT code's match a calculation with all the electrons."}, "notes": ["A Bader charge is not an oxidation state: in a salt it's usually smaller, and in an alloy it also counts how the atoms share the space.", "Our own script averages the atoms' charges, and gives any maximum of the density on a bond between two like atoms of a non-metal or metalloid to those atoms.", "Electrons between the atoms, as in an electride, count as an atom's unless the density has a maximum there.", "The values leave out spin–orbit coupling.", "The remaining notes are on the crystal's structure and ground state.", "A partly filled 5f shell has several states in r²SCAN, and a calculation can end in one that is up to 0.1 eV per atom above the lowest, with another gap and another ranking of the magnetic orders.", "The ground state's moments on uranium and plutonium are the spins alone, without the orbital moments that spin–orbit coupling brings. The real moments on uranium and plutonium, and their order, may be quite different, or they may vanish.", "r²SCAN puts the filled 5f levels of uranium and plutonium too high and the empty ones too low, which can close a gap, and then makes its magnetic order unreliable.", "r²SCAN+rVV10 can give a metal moments that are too large, or that the real one lacks, and can choose the wrong order."], "caution": "The crystal's structure or ground state is in some doubt; see the notes after the results.", "values": {"mean_charges_e": {"Cs": 0.77, "U": 1.95, "Pu": 1.73, "S": -1.33}, "mean_basin_volumes_Å3": {"Cs": 36.0, "U": 21.7, "Pu": 21.5, "S": 31.3}}, "structure": {"cell": {"a": 8.315, "c": 24.093}, "sites": [["Cs", "3a", 0, 0, 0], ["Cs", "9e", 0.5, 0, 0], ["U", "9d", 0.5, 0, 0.5], ["Pu", "3b", 0, 0, 0.5], ["S", "6c", 0, 0, 0.2285], ["S", "18h", 0.1654, 0.8346, 0.1049]], "relaxed_in": "r²SCAN+rVV10", "starting_structure": "a calculated one from the Alexandria database"}, "ground_state": {"method": "r²SCAN+rVV10", "program": "our DFT code", "energy_above_hull_meV_per_atom": 0, "magnetic_order": "ferromagnetic", "kind_of_order_is_decided_in_this_method": false}, "notes_on_the_results": {"notes": ["The remaining notes are on the crystal's structure and ground state.", "The magnetic order is undecided, since an order that lay near or below parallel spins in rougher runs has no final run on this structure.", "A distortion to a lower symmetry strains the crystal by up to 0.4%, which is averaged out in the structure that is given.", "Spin–orbit coupling takes the ground state's density of states at the Fermi level from 0.18 to 0.32 per eV per atom."]}, "run_times": {"this_property": ["Our DFT code, r²SCAN+rVV10 single point with Bader charges, with its SCF unconverged (16 atoms, 448 k-points, spin-polarised): 20 min on 16 vCPUs (Intel Xeon).", "Our DFT code, r²SCAN+rVV10 single point with Bader charges (16 atoms, 448 k-points, spin-polarised): 31 min on 32 vCPUs (Intel Xeon).", "Together these used 22 vCPU-hours."]}}